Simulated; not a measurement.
{"series": "HfO2 with n Ca on cation sites and n anion vacancies, in a cell of 32 formula units, as a (001) film at +2% strain", "what_changes": "the number n", "about": "These values are gathered from the members' own records, and the series may have further members that aren't given here. A pair of members is compared in the methods that have both. The methods disagree on it if two put it in opposite orders, each by more than any stated margin, and it's otherwise too close to tell if one is within that margin. Signs are counted likewise. A percentage is null where the mean size is within the margin. Agreement between methods doesn't show that they're right.", "quantities": [{"quantity": "the monoclinic (P2₁/c) phase's energy over that of the polar phase in the film's named orientation, in meV per formula unit", "methods_and_checks": ["DFT, from structures that the learned potential PET-MAD proposed. Each semilocal functional has its own relaxations, and any other method is a single point on those of r²SCAN+rVV10. A film is a bulk cell, strained from its own composition's stress-free polar phase. This phase takes its lowest orientation on that plane in r²SCAN+rVV10, while the polar one that it's set against isn't turned. The other methods mostly keep that orientation, which needn't be their lowest. The nearest checks against measurements follow, for r²SCAN+rVV10. The tetragonal phase's energy over the monoclinic's at 0 K, against the heats of that change in hot HfO2 and ZrO2: 28% too high on 2 values (mark 30%); the change is 98% off. This missed our marks. Whether the dopants with which one lab found a high remanent polarisation (Y, La, Sr, Ba, Nd, Sm and Er) favour polar over monoclinic HfO2, at 6.25%, more than those with a low one (Al, Ga, In, Mg, Co and Ni): 42 of 42 pairs go the right way. This met our marks. The order within either group wasn't tested. Which way HfO2's phases move with more Y, Sr, Ba, Mg or Ce, against experiment: 5 of 6 go the right way. This met our marks. The wrong one is Mg's."], "members": [{"member": "n = 0 (Hf32O64)", "r²SCAN+rVV10": -77.5, "r²SCAN": -95.2, "PBEsol": -92.9, "LDA": -82.9, "HSE06": -94.9, "RPA@r²SCAN": -79.7}, {"member": "n = 1 (Hf31CaO63)", "r²SCAN+rVV10": -70.1, "r²SCAN": -87.2, "PBEsol": -85.2, "LDA": -75.5, "HSE06": -87.4}, {"member": "n = 2 (Hf30Ca2O62)", "r²SCAN": -73.5, "PBEsol": -72.6, "LDA": -63.4, "HSE06": -75.1}]}, {"quantity": "the best-oriented polar phase's energy over that of the polar phase in the film's named orientation, in meV per formula unit", "methods_and_checks": ["DFT, from structures that the learned potential PET-MAD proposed. Each semilocal functional has its own relaxations, and any other method is a single point on those of r²SCAN+rVV10. A film is a bulk cell, strained from its own composition's stress-free polar phase. This phase takes its lowest orientation on that plane in r²SCAN+rVV10, while the polar one that it's set against isn't turned. The other methods mostly keep that orientation, which needn't be their lowest. The nearest checks against measurements follow, for r²SCAN+rVV10. The tetragonal phase's energy over the monoclinic's at 0 K, against the heats of that change in hot HfO2 and ZrO2: 28% too high on 2 values (mark 30%); the change is 98% off. This missed our marks. Whether the dopants with which one lab found a high remanent polarisation (Y, La, Sr, Ba, Nd, Sm and Er) favour polar over monoclinic HfO2, at 6.25%, more than those with a low one (Al, Ga, In, Mg, Co and Ni): 42 of 42 pairs go the right way. This met our marks. The order within either group wasn't tested. Which way HfO2's phases move with more Y, Sr, Ba, Mg or Ce, against experiment: 5 of 6 go the right way. This met our marks. The wrong one is Mg's."], "members": [{"member": "n = 0 (Hf32O64)", "r²SCAN+rVV10": -13.2, "r²SCAN": -13.3, "PBEsol": -11.8, "LDA": -11.4, "HSE06": -10.2, "RPA@r²SCAN": -13.4}, {"member": "n = 1 (Hf31CaO63)", "r²SCAN+rVV10": -16.1, "r²SCAN": -15.9, "PBEsol": -14.8, "LDA": -14.9, "HSE06": -12.1}, {"member": "n = 2 (Hf30Ca2O62)", "r²SCAN+rVV10": -19.1, "r²SCAN": -18.4, "PBEsol": -17.6, "LDA": -18.2, "HSE06": -13.6}], "agreement": {"margin": 2.0, "all methods": {"on_each_member's_sign": {"agree": 3, "disagree": 0}, "on_each_pair's_order": {"agree": 1, "disagree": 0, "too_close_to_tell": 2}}, "r²SCAN against r²SCAN+rVV10": {"on_each_member's_sign": {"agree": 3, "disagree": 0}, "on_each_pair's_order": {"agree": 3, "disagree": 0}, "mean_difference": 0.267, "mean_absolute_difference_as_percent_of_the_mean_size": 2.1, "mean_absolute_difference_in_changes_between_members_as_percent_of_their_mean_size": 13.6}, "PBEsol against r²SCAN+rVV10": {"on_each_member's_sign": {"agree": 3, "disagree": 0}, "on_each_pair's_order": {"agree": 3, "disagree": 0}, "mean_difference": 1.4, "mean_absolute_difference_as_percent_of_the_mean_size": 8.7, "mean_absolute_difference_in_changes_between_members_as_percent_of_their_mean_size": 3.4}, "LDA against r²SCAN+rVV10": {"on_each_member's_sign": {"agree": 3, "disagree": 0}, "on_each_pair's_order": {"agree": 3, "disagree": 0}, "mean_difference": 1.3, "mean_absolute_difference_as_percent_of_the_mean_size": 8.1, "mean_absolute_difference_in_changes_between_members_as_percent_of_their_mean_size": 15.3}, "HSE06 against r²SCAN+rVV10": {"on_each_member's_sign": {"agree": 3, "disagree": 0}, "on_each_pair's_order": {"agree": 1, "disagree": 0, "too_close_to_tell": 2}, "mean_difference": 4.17, "mean_absolute_difference_as_percent_of_the_mean_size": 25.8, "mean_absolute_difference_in_changes_between_members_as_percent_of_their_mean_size": 42.4}}}, {"quantity": "the polar phase's gap, in eV", "methods_and_checks": ["DFT, from structures that the learned potential PET-MAD proposed. Each semilocal functional has its own relaxations, and any other method is a single point on those of r²SCAN+rVV10. A film is a bulk cell, strained from its own composition's stress-free polar phase. The gap counts a defect's level. The nearest checks against measurements follow. The HSE06 gap, against a film of Hf0.5Zr0.5O2: 6% too high on 1 value (mark 10%). This met our marks."], "members": [{"member": "n = 0 (Hf32O64)", "r²SCAN+rVV10": 4.97, "r²SCAN": 5.01, "PBEsol": 4.39, "LDA": 4.36, "HSE06": 6.14, "G₀W₀@r²SCAN": 6.44}, {"member": "n = 1 (Hf31CaO63)", "r²SCAN+rVV10": 4.0, "r²SCAN": 4.11, "PBEsol": 3.61, "LDA": 3.54, "HSE06": 5.17}, {"member": "n = 2 (Hf30Ca2O62)", "r²SCAN+rVV10": 3.96, "r²SCAN": 4.06, "PBEsol": 3.57, "LDA": 3.51, "HSE06": 5.11}], "agreement": {"margin": 0.03, "all methods": {"on_each_member's_sign": {"agree": 3, "disagree": 0}, "on_each_pair's_order": {"agree": 2, "disagree": 0, "too_close_to_tell": 1}}, "r²SCAN against r²SCAN+rVV10": {"on_each_member's_sign": {"agree": 3, "disagree": 0}, "on_each_pair's_order": {"agree": 3, "disagree": 0}, "mean_difference": 0.0833, "mean_absolute_difference_as_percent_of_the_mean_size": 1.9, "mean_absolute_difference_in_changes_between_members_as_percent_of_their_mean_size": 6.9}, "PBEsol against r²SCAN+rVV10": {"on_each_member's_sign": {"agree": 3, "disagree": 0}, "on_each_pair's_order": {"agree": 3, "disagree": 0}, "mean_difference": -0.453, "mean_absolute_difference_as_percent_of_the_mean_size": 10.5, "mean_absolute_difference_in_changes_between_members_as_percent_of_their_mean_size": 18.8}, "LDA against r²SCAN+rVV10": {"on_each_member's_sign": {"agree": 3, "disagree": 0}, "on_each_pair's_order": {"agree": 2, "disagree": 0, "too_close_to_tell": 1}, "mean_difference": -0.507, "mean_absolute_difference_as_percent_of_the_mean_size": 11.8, "mean_absolute_difference_in_changes_between_members_as_percent_of_their_mean_size": 15.8}, "HSE06 against r²SCAN+rVV10": {"on_each_member's_sign": {"agree": 3, "disagree": 0}, "on_each_pair's_order": {"agree": 3, "disagree": 0}, "mean_difference": 1.16, "mean_absolute_difference_as_percent_of_the_mean_size": 27.0, "mean_absolute_difference_in_changes_between_members_as_percent_of_their_mean_size": 2.0}}}, {"quantity": "the barrier to uniform reversal by the tetragonal structure, in meV per formula unit", "methods_and_checks": ["DFT, from structures that the learned potential PET-MAD proposed. Each semilocal functional has its own relaxations, and any other method is a single point on those of r²SCAN+rVV10. A film is a bulk cell, strained from its own composition's stress-free polar phase. A barrier is its top over the starting state, so it leaves out the larger climb from any lower structure on the way. Barriers have no measured values. The nearest checks against measurements follow, for r²SCAN+rVV10. The steepest slope of a uniform reversal's energy against its polarisation, on the route where it's least, against the coercive fields along c of (111) HfO2 films with Ce, Y or Zr: 7.7 times as large on 5 values (mark 50%). This missed our marks. Films switch by nuclei and moving walls."], "members": [{"member": "n = 0 (Hf32O64)", "r²SCAN+rVV10": 84.6, "r²SCAN": 82.1, "PBEsol": 81.0, "LDA": 84.7, "HSE06": 83.1, "RPA@r²SCAN": 90.3}, {"member": "n = 1 (Hf31CaO63)", "note": "Its own record lists a doubt. In r²SCAN the band by the tetragonal structure falls into another phase, and has its top between two forms of that, so its top (57.0 meV per formula unit) isn't counted as this route's barrier. In PBEsol the band by the tetragonal structure falls into another phase, and has its top between two forms of that, so its top (57.0 meV per formula unit) isn't counted as this route's barrier. In LDA the band by the tetragonal structure falls into another phase, and has its top between two forms of that, so its top (63.6 meV per formula unit) isn't counted as this route's barrier.", "r²SCAN+rVV10": 62.6, "HSE06": 57.9}, {"member": "n = 2 (Hf30Ca2O62)", "note": "Its own record lists a doubt. In r²SCAN, the reversed state of the route by the tetragonal structure relaxed to a structure nearer to the monoclinic phase.", "r²SCAN+rVV10": 52.0, "PBEsol": 49.1, "LDA": 51.8, "HSE06": 49.4}], "agreement": {"margin": 2.0, "all methods": {"on_each_member's_sign": {"agree": 3, "disagree": 0}, "on_each_pair's_order": {"agree": 3, "disagree": 0}}, "HSE06 against r²SCAN+rVV10": {"on_each_member's_sign": {"agree": 3, "disagree": 0}, "on_each_pair's_order": {"agree": 3, "disagree": 0}, "mean_difference": -2.93, "mean_absolute_difference_as_percent_of_the_mean_size": 4.4, "mean_absolute_difference_in_changes_between_members_as_percent_of_their_mean_size": 9.8}, "PBEsol against r²SCAN+rVV10": {"on_each_member's_sign": {"agree": 2, "disagree": 0}, "on_each_pair's_order": {"agree": 1, "disagree": 0}, "mean_difference": -3.25, "mean_absolute_difference_as_percent_of_the_mean_size": 4.8, "mean_absolute_difference_in_changes_between_members_as_percent_of_their_mean_size": 2.1}, "LDA against r²SCAN+rVV10": {"on_each_member's_sign": {"agree": 2, "disagree": 0}, "on_each_pair's_order": {"agree": 1, "disagree": 0}, "mean_difference": -0.05, "mean_absolute_difference_as_percent_of_the_mean_size": 0.2, "mean_absolute_difference_in_changes_between_members_as_percent_of_their_mean_size": 0.9}}}, {"quantity": "the barrier to uniform reversal across the cation planes, in meV per formula unit", "methods_and_checks": ["DFT, from structures that the learned potential PET-MAD proposed. Each semilocal functional has its own relaxations, and any other method is a single point on those of r²SCAN+rVV10. A film is a bulk cell, strained from its own composition's stress-free polar phase. A barrier is its top over the starting state, so it leaves out the larger climb from any lower structure on the way. Barriers have no measured values. The nearest checks against measurements follow, for r²SCAN+rVV10. The steepest slope of a uniform reversal's energy against its polarisation, on the route where it's least, against the coercive fields along c of (111) HfO2 films with Ce, Y or Zr: 7.7 times as large on 5 values (mark 50%). This missed our marks. Films switch by nuclei and moving walls."], "members": [{"member": "n = 0 (Hf32O64)", "r²SCAN+rVV10": 169.7, "r²SCAN": 190.6, "PBEsol": 171.2, "LDA": 158.1, "HSE06": 208.5, "RPA@r²SCAN": 174.3}, {"member": "n = 1 (Hf31CaO63)", "r²SCAN+rVV10": 167.5, "r²SCAN": 185.8, "PBEsol": 168.1, "LDA": 157.5, "HSE06": 202.5}, {"member": "n = 2 (Hf30Ca2O62)", "r²SCAN+rVV10": 156.4, "r²SCAN": 170.7, "PBEsol": 155.3, "LDA": 148.2, "HSE06": 185.7}], "agreement": {"margin": 2.0, "all methods": {"on_each_member's_sign": {"agree": 3, "disagree": 0}, "on_each_pair's_order": {"agree": 2, "disagree": 0, "too_close_to_tell": 1}}, "r²SCAN against r²SCAN+rVV10": {"on_each_member's_sign": {"agree": 3, "disagree": 0}, "on_each_pair's_order": {"agree": 3, "disagree": 0}, "mean_difference": 17.8, "mean_absolute_difference_as_percent_of_the_mean_size": 10.8, "mean_absolute_difference_in_changes_between_members_as_percent_of_their_mean_size": 49.6}, "PBEsol against r²SCAN+rVV10": {"on_each_member's_sign": {"agree": 3, "disagree": 0}, "on_each_pair's_order": {"agree": 3, "disagree": 0}, "mean_difference": 0.333, "mean_absolute_difference_as_percent_of_the_mean_size": 0.6, "mean_absolute_difference_in_changes_between_members_as_percent_of_their_mean_size": 19.5}, "LDA against r²SCAN+rVV10": {"on_each_member's_sign": {"agree": 3, "disagree": 0}, "on_each_pair's_order": {"agree": 2, "disagree": 0, "too_close_to_tell": 1}, "mean_difference": -9.93, "mean_absolute_difference_as_percent_of_the_mean_size": 6.0, "mean_absolute_difference_in_changes_between_members_as_percent_of_their_mean_size": 25.6}, "HSE06 against r²SCAN+rVV10": {"on_each_member's_sign": {"agree": 3, "disagree": 0}, "on_each_pair's_order": {"agree": 3, "disagree": 0}, "mean_difference": 34.4, "mean_absolute_difference_as_percent_of_the_mean_size": 20.9, "mean_absolute_difference_in_changes_between_members_as_percent_of_their_mean_size": 71.4}}}, {"quantity": "the barrier on the lowest free path found, in meV per formula unit", "methods_and_checks": ["DFT, from structures that the learned potential PET-MAD proposed. Each semilocal functional has its own relaxations, and any other method is a single point on those of r²SCAN+rVV10. A film is a bulk cell, strained from its own composition's stress-free polar phase. A barrier is its top over the starting state, so it leaves out the larger climb from any lower structure on the way. On a free path the rows of atoms needn't reverse in step, so its barrier depends on the cell's size. The main method is r²SCAN+rVV10. The other methods have only the saddle that is highest in the main one. Barriers have no measured values. The nearest checks against measurements follow, for r²SCAN+rVV10. The steepest slope of a uniform reversal's energy against its polarisation, on the route where it's least, against the coercive fields along c of (111) HfO2 films with Ce, Y or Zr: 7.7 times as large on 5 values (mark 50%). This missed our marks. Films switch by nuclei and moving walls."], "members": [{"member": "n = 0 (Hf32O64)", "note": "Its rows are in step at its top. Its own record lists a doubt. In PET-MAD the free path passes through a structure 68 meV per formula unit below both polar states. The barrier that is given counts from the start, and the climb out of that structure is larger. On the free path HSE06 has only a point at the r²SCAN+rVV10 top, and is much lower there. Its own top may lie elsewhere on that path and be higher.", "r²SCAN+rVV10": 30.8, "r²SCAN": 17.7, "PBEsol": 26.7, "LDA": 43.5, "HSE06": 16.4}, {"member": "n = 1 (Hf31CaO63)", "note": "Its rows are in step at its top. Its own record lists a doubt. In PET-MAD the free path passes through a structure 76 meV per formula unit below both polar states. The barrier that is given counts from the start, and the climb out of that structure is larger. On the free path HSE06 has only a point at the r²SCAN+rVV10 top, and is much lower there. Its own top may lie elsewhere on that path and be higher.", "r²SCAN+rVV10": 16.6, "r²SCAN": 11.0, "PBEsol": 14.9, "LDA": 23.0, "HSE06": 11.4}, {"member": "n = 2 (Hf30Ca2O62)", "note": "Its rows are in step at its top. Its own record lists a doubt. In r²SCAN no saddle was found near the free path's top, so it has no value there. In PET-MAD the free path passes through a structure 34 meV per formula unit below both polar states. The barrier that is given counts from the start, and the climb out of that structure is larger. The structure found as the free path's top lies no higher than an end of its path in HSE06 (29.3 meV per formula unit), so it's no top there, and isn't given as a barrier.", "r²SCAN+rVV10": 32.0, "PBEsol": 31.2, "LDA": 38.4}], "agreement": {"margin": 2.0, "all methods": {"on_each_member's_sign": {"agree": 3, "disagree": 0}, "on_each_pair's_order": {"agree": 2, "disagree": 1}}, "PBEsol against r²SCAN+rVV10": {"on_each_member's_sign": {"agree": 3, "disagree": 0}, "on_each_pair's_order": {"agree": 2, "disagree": 0, "too_close_to_tell": 1}, "mean_difference": -2.2, "mean_absolute_difference_as_percent_of_the_mean_size": 8.3, "mean_absolute_difference_in_changes_between_members_as_percent_of_their_mean_size": 21.4}, "LDA against r²SCAN+rVV10": {"on_each_member's_sign": {"agree": 3, "disagree": 0}, "on_each_pair's_order": {"agree": 2, "disagree": 0, "too_close_to_tell": 1}, "mean_difference": 8.5, "mean_absolute_difference_as_percent_of_the_mean_size": 32.1, "mean_absolute_difference_in_changes_between_members_as_percent_of_their_mean_size": 40.9}, "r²SCAN against r²SCAN+rVV10": {"on_each_member's_sign": {"agree": 2, "disagree": 0}, "on_each_pair's_order": {"agree": 1, "disagree": 0}, "mean_difference": -9.35, "mean_absolute_difference_as_percent_of_the_mean_size": 39.5, "mean_absolute_difference_in_changes_between_members_as_percent_of_their_mean_size": 52.8}, "HSE06 against r²SCAN+rVV10": {"on_each_member's_sign": {"agree": 2, "disagree": 0}, "on_each_pair's_order": {"agree": 1, "disagree": 0}, "mean_difference": -9.8, "mean_absolute_difference_as_percent_of_the_mean_size": 41.4, "mean_absolute_difference_in_changes_between_members_as_percent_of_their_mean_size": 64.8}}}, {"quantity": "the polarisation that reverses by the tetragonal structure, in μC/cm²", "methods_and_checks": ["DFT, from structures that the learned potential PET-MAD proposed. Each semilocal functional has its own relaxations, and any other method is a single point on those of r²SCAN+rVV10. A film is a bulk cell, strained from its own composition's stress-free polar phase. The nearest checks against measurements follow, for r²SCAN+rVV10. The polarisation by the tetragonal route, against spontaneous ones inferred from Y-doped HfO2 films: 12% off on 3 values (mark 20%). This met our marks. That polarisation, against √3 times the remanent one of (111) HfO2 films with Ce, Y or Zr: 2.1 times as large on 5 values (mark 20%); the changes are 46% off; 2 of 2 go the right way. This missed our marks. A remanent value counts only the part of a film that is polar and switches."], "members": [{"member": "n = 0 (Hf32O64)", "r²SCAN+rVV10": 46.4, "r²SCAN": 43.9, "PBEsol": 47.1, "LDA": 50.6}, {"member": "n = 1 (Hf31CaO63)", "r²SCAN+rVV10": 42.5, "r²SCAN": 40.0, "PBEsol": 43.2, "LDA": 46.7}, {"member": "n = 2 (Hf30Ca2O62)", "note": "Its own record lists a doubt. In r²SCAN, the reversed state of the route by the tetragonal structure relaxed to a structure nearer to the monoclinic phase.", "r²SCAN+rVV10": 38.0, "PBEsol": 38.7, "LDA": 42.3}], "agreement": {"margin": 0.3, "all methods": {"on_each_member's_sign": {"agree": 3, "disagree": 0}, "on_each_pair's_order": {"agree": 3, "disagree": 0}}, "PBEsol against r²SCAN+rVV10": {"on_each_member's_sign": {"agree": 3, "disagree": 0}, "on_each_pair's_order": {"agree": 3, "disagree": 0}, "mean_difference": 0.7, "mean_absolute_difference_as_percent_of_the_mean_size": 1.7, "mean_absolute_difference_in_changes_between_members_as_percent_of_their_mean_size": 0.0}, "LDA against r²SCAN+rVV10": {"on_each_member's_sign": {"agree": 3, "disagree": 0}, "on_each_pair's_order": {"agree": 3, "disagree": 0}, "mean_difference": 4.23, "mean_absolute_difference_as_percent_of_the_mean_size": 10.0, "mean_absolute_difference_in_changes_between_members_as_percent_of_their_mean_size": 1.2}, "r²SCAN against r²SCAN+rVV10": {"on_each_member's_sign": {"agree": 2, "disagree": 0}, "on_each_pair's_order": {"agree": 1, "disagree": 0}, "mean_difference": -2.5, "mean_absolute_difference_as_percent_of_the_mean_size": 5.6, "mean_absolute_difference_in_changes_between_members_as_percent_of_their_mean_size": 0.0}}}, {"quantity": "the polarisation that reverses across the cation planes, in μC/cm²", "methods_and_checks": ["DFT, from structures that the learned potential PET-MAD proposed. Each semilocal functional has its own relaxations, and any other method is a single point on those of r²SCAN+rVV10. A film is a bulk cell, strained from its own composition's stress-free polar phase. The nearest checks against measurements follow, for r²SCAN+rVV10. The polarisation by the tetragonal route, against spontaneous ones inferred from Y-doped HfO2 films: 12% off on 3 values (mark 20%). This met our marks. That polarisation, against √3 times the remanent one of (111) HfO2 films with Ce, Y or Zr: 2.1 times as large on 5 values (mark 20%); the changes are 46% off; 2 of 2 go the right way. This missed our marks. A remanent value counts only the part of a film that is polar and switches."], "members": [{"member": "n = 0 (Hf32O64)", "r²SCAN+rVV10": 70.9, "r²SCAN": 72.8, "PBEsol": 70.3, "LDA": 68.8}, {"member": "n = 1 (Hf31CaO63)", "r²SCAN+rVV10": 69.2, "r²SCAN": 71.1, "PBEsol": 68.7, "LDA": 67.0}, {"member": "n = 2 (Hf30Ca2O62)", "r²SCAN+rVV10": 66.9, "r²SCAN": 68.8, "PBEsol": 66.6, "LDA": 65.1}], "agreement": {"margin": 0.3, "all methods": {"on_each_member's_sign": {"agree": 3, "disagree": 0}, "on_each_pair's_order": {"agree": 3, "disagree": 0}}, "r²SCAN against r²SCAN+rVV10": {"on_each_member's_sign": {"agree": 3, "disagree": 0}, "on_each_pair's_order": {"agree": 3, "disagree": 0}, "mean_difference": 1.9, "mean_absolute_difference_as_percent_of_the_mean_size": 2.8, "mean_absolute_difference_in_changes_between_members_as_percent_of_their_mean_size": 0.0}, "PBEsol against r²SCAN+rVV10": {"on_each_member's_sign": {"agree": 3, "disagree": 0}, "on_each_pair's_order": {"agree": 3, "disagree": 0}, "mean_difference": -0.467, "mean_absolute_difference_as_percent_of_the_mean_size": 0.7, "mean_absolute_difference_in_changes_between_members_as_percent_of_their_mean_size": 7.5}, "LDA against r²SCAN+rVV10": {"on_each_member's_sign": {"agree": 3, "disagree": 0}, "on_each_pair's_order": {"agree": 3, "disagree": 0}, "mean_difference": -2.03, "mean_absolute_difference_as_percent_of_the_mean_size": 2.9, "mean_absolute_difference_in_changes_between_members_as_percent_of_their_mean_size": 10.0}}}]}